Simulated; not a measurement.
{"series": "recombinative desorption, as the site changes (reaction: Cl* + H* → HCl(g); crystal: GaP; face: (110); cover of the other sites: none)", "what_changes": "the site", "about": "These values are gathered from the members' own records, and the series may have further members that aren't given here. A pair of members is compared in the methods that have both. The methods disagree on it if two put it in opposite orders, each by more than any stated margin, and it's otherwise too close to tell if one is within that margin. Signs are counted likewise. A percentage is null where the mean size is within the margin. Agreement between methods doesn't show that they're right.", "quantities": [{"quantity": "the barrier from the lowest earlier minimum on the surface to the saddle, in eV", "methods_and_checks": ["Plane-wave PAW DFT on slabs in VASP 6.6.1, with no zero-point terms. A learned potential proposed the structures, r²SCAN+rVV10 converged them, and any other method is a single point on those. This sort of step missed our check against measurements. Against 6 measured barriers to the desorption of H₂ from Si, Ge and diamond, and of HCl and HBr from Ge, with zero-point terms added and the lowest of our mechanisms for each, r²SCAN+rVV10 was off by 0.33 eV on average (15% of their mean size), and too high in 4. On the same structures the error was 0.34 eV (15%) in HSE06-D3(BJ), 0.43 eV (19%) in rev-vdW-DF2, 0.49 eV (21%) in RPBE. Of 8 differences over 0.3 eV between those cases, r²SCAN+rVV10 had the right sign in 8, and was off by 0.63 eV (39%) on average. Most of the references rest on desorption peaks with an assumed prefactor, and are uncertain by about 15%. The largest misses, on diamond, are each for one mechanism. These checks, and any counts of repeated searches, are from calculations in our DFT code, another code. On our DFT code's structures for 81 cases, VASP's barriers and energies differed from that code's by a mean 0.016 eV in r²SCAN+rVV10 (1.4% of their mean size), by 0.009 eV or less in HSE06-D3(BJ) and RPBE (under 1%), and by 0.031 eV in rev-vdW-DF2 (3%). In the 38 quickest of 64 cases that were repeated whole, r²SCAN+rVV10's values differed by a median 0.013 eV (1%). But three of those searches ended with another path or site, and had values up to fourfold, or 1.5 eV, apart. RPBE has no dispersion term, so can put a state that dispersion binds, as it does a large adsorbed molecule, far too high. The methods' agreement is therefore also counted without it."], "members": [{"member": "at two bonded surface atoms (Ga–Cl and P–H)", "r²SCAN+rVV10": 1.48, "HSE06-D3(BJ)": 1.54, "rev-vdW-DF2": 1.39, "RPBE": 1.36}, {"member": "at two top atoms that face each other across a trough (Ga–Cl and P–H)", "note": "Its own record lists a doubt. Its saddle is very loose, or another motion's.", "r²SCAN+rVV10": 1.04, "HSE06-D3(BJ)": 1.03, "rev-vdW-DF2": 0.97, "RPBE": 0.87}], "agreement": {"margin": 0.03, "all methods but RPBE": {"on_each_member's_sign": {"agree": 2, "disagree": 0}, "on_each_pair's_order": {"agree": 1, "disagree": 0}}, "all methods": {"on_each_member's_sign": {"agree": 2, "disagree": 0}, "on_each_pair's_order": {"agree": 1, "disagree": 0}}, "HSE06-D3(BJ) against r²SCAN+rVV10": {"on_each_member's_sign": {"agree": 2, "disagree": 0}, "on_each_pair's_order": {"agree": 1, "disagree": 0}, "mean_difference": 0.025, "mean_absolute_difference_as_percent_of_the_mean_size": 2.8, "mean_absolute_difference_in_changes_between_members_as_percent_of_their_mean_size": 15.9}, "rev-vdW-DF2 against r²SCAN+rVV10": {"on_each_member's_sign": {"agree": 2, "disagree": 0}, "on_each_pair's_order": {"agree": 1, "disagree": 0}, "mean_difference": -0.08, "mean_absolute_difference_as_percent_of_the_mean_size": 6.3, "mean_absolute_difference_in_changes_between_members_as_percent_of_their_mean_size": 4.5}, "RPBE against r²SCAN+rVV10": {"on_each_member's_sign": {"agree": 2, "disagree": 0}, "on_each_pair's_order": {"agree": 1, "disagree": 0}, "mean_difference": -0.145, "mean_absolute_difference_as_percent_of_the_mean_size": 11.5, "mean_absolute_difference_in_changes_between_members_as_percent_of_their_mean_size": 11.4}}}, {"quantity": "the largest rise on the whole way from the reactants to the products, any desorption included, in eV", "methods_and_checks": ["Plane-wave PAW DFT on slabs in VASP 6.6.1, with no zero-point terms. A learned potential proposed the structures, r²SCAN+rVV10 converged them, and any other method is a single point on those. This sort of step missed our check against measurements. Against 6 measured barriers to the desorption of H₂ from Si, Ge and diamond, and of HCl and HBr from Ge, with zero-point terms added and the lowest of our mechanisms for each, r²SCAN+rVV10 was off by 0.33 eV on average (15% of their mean size), and too high in 4. On the same structures the error was 0.34 eV (15%) in HSE06-D3(BJ), 0.43 eV (19%) in rev-vdW-DF2, 0.49 eV (21%) in RPBE. Of 8 differences over 0.3 eV between those cases, r²SCAN+rVV10 had the right sign in 8, and was off by 0.63 eV (39%) on average. Most of the references rest on desorption peaks with an assumed prefactor, and are uncertain by about 15%. The largest misses, on diamond, are each for one mechanism. These checks, and any counts of repeated searches, are from calculations in our DFT code, another code. On our DFT code's structures for 81 cases, VASP's barriers and energies differed from that code's by a mean 0.016 eV in r²SCAN+rVV10 (1.4% of their mean size), by 0.009 eV or less in HSE06-D3(BJ) and RPBE (under 1%), and by 0.031 eV in rev-vdW-DF2 (3%). In the 38 quickest of 64 cases that were repeated whole, r²SCAN+rVV10's values differed by a median 0.013 eV (1%). But three of those searches ended with another path or site, and had values up to fourfold, or 1.5 eV, apart. RPBE has no dispersion term, so can put a state that dispersion binds, as it does a large adsorbed molecule, far too high. The methods' agreement is therefore also counted without it."], "members": [{"member": "at two bonded surface atoms (Ga–Cl and P–H)", "r²SCAN+rVV10": 1.59, "HSE06-D3(BJ)": 1.62, "rev-vdW-DF2": 1.44, "RPBE": 1.36}, {"member": "at two top atoms that face each other across a trough (Ga–Cl and P–H)", "note": "Its own record lists a doubt.", "r²SCAN+rVV10": 1.39, "HSE06-D3(BJ)": 1.41, "rev-vdW-DF2": 1.27, "RPBE": 0.87}], "agreement": {"margin": 0.03, "all methods but RPBE": {"on_each_member's_sign": {"agree": 2, "disagree": 0}, "on_each_pair's_order": {"agree": 1, "disagree": 0}}, "all methods": {"on_each_member's_sign": {"agree": 2, "disagree": 0}, "on_each_pair's_order": {"agree": 1, "disagree": 0}}, "HSE06-D3(BJ) against r²SCAN+rVV10": {"on_each_member's_sign": {"agree": 2, "disagree": 0}, "on_each_pair's_order": {"agree": 1, "disagree": 0}, "mean_difference": 0.025, "mean_absolute_difference_as_percent_of_the_mean_size": 1.7, "mean_absolute_difference_in_changes_between_members_as_percent_of_their_mean_size": 5.0}, "rev-vdW-DF2 against r²SCAN+rVV10": {"on_each_member's_sign": {"agree": 2, "disagree": 0}, "on_each_pair's_order": {"agree": 1, "disagree": 0}, "mean_difference": -0.135, "mean_absolute_difference_as_percent_of_the_mean_size": 9.1, "mean_absolute_difference_in_changes_between_members_as_percent_of_their_mean_size": 15.0}, "RPBE against r²SCAN+rVV10": {"on_each_member's_sign": {"agree": 2, "disagree": 0}, "on_each_pair's_order": {"agree": 1, "disagree": 0}, "mean_difference": -0.375, "mean_absolute_difference_as_percent_of_the_mean_size": 25.2, "mean_absolute_difference_in_changes_between_members_as_percent_of_their_mean_size": 145.0}}}, {"quantity": "the reaction energy, in eV", "methods_and_checks": ["Plane-wave PAW DFT on slabs in VASP 6.6.1, with no zero-point terms. A learned potential proposed the structures, r²SCAN+rVV10 converged them, and any other method is a single point on those. This sort of step missed our check against measurements. Against 6 measured barriers to the desorption of H₂ from Si, Ge and diamond, and of HCl and HBr from Ge, with zero-point terms added and the lowest of our mechanisms for each, r²SCAN+rVV10 was off by 0.33 eV on average (15% of their mean size), and too high in 4. On the same structures the error was 0.34 eV (15%) in HSE06-D3(BJ), 0.43 eV (19%) in rev-vdW-DF2, 0.49 eV (21%) in RPBE. Of 8 differences over 0.3 eV between those cases, r²SCAN+rVV10 had the right sign in 8, and was off by 0.63 eV (39%) on average. Most of the references rest on desorption peaks with an assumed prefactor, and are uncertain by about 15%. The largest misses, on diamond, are each for one mechanism. These checks, and any counts of repeated searches, are from calculations in our DFT code, another code. On our DFT code's structures for 81 cases, VASP's barriers and energies differed from that code's by a mean 0.016 eV in r²SCAN+rVV10 (1.4% of their mean size), by 0.009 eV or less in HSE06-D3(BJ) and RPBE (under 1%), and by 0.031 eV in rev-vdW-DF2 (3%). In the 38 quickest of 64 cases that were repeated whole, r²SCAN+rVV10's values differed by a median 0.013 eV (1%). But three of those searches ended with another path or site, and had values up to fourfold, or 1.5 eV, apart. RPBE has no dispersion term, so can put a state that dispersion binds, as it does a large adsorbed molecule, far too high. The methods' agreement is therefore also counted without it."], "members": [{"member": "at two bonded surface atoms (Ga–Cl and P–H)", "r²SCAN+rVV10": 1.59, "HSE06-D3(BJ)": 1.62, "rev-vdW-DF2": 1.44, "RPBE": 0.97}, {"member": "at two top atoms that face each other across a trough (Ga–Cl and P–H)", "note": "Its own record lists a doubt.", "r²SCAN+rVV10": 1.39, "HSE06-D3(BJ)": 1.41, "rev-vdW-DF2": 1.27, "RPBE": 0.78}], "agreement": {"margin": 0.03, "all methods but RPBE": {"on_each_member's_sign": {"agree": 2, "disagree": 0}, "on_each_pair's_order": {"agree": 1, "disagree": 0}}, "all methods": {"on_each_member's_sign": {"agree": 2, "disagree": 0}, "on_each_pair's_order": {"agree": 1, "disagree": 0}}, "HSE06-D3(BJ) against r²SCAN+rVV10": {"on_each_member's_sign": {"agree": 2, "disagree": 0}, "on_each_pair's_order": {"agree": 1, "disagree": 0}, "mean_difference": 0.025, "mean_absolute_difference_as_percent_of_the_mean_size": 1.7, "mean_absolute_difference_in_changes_between_members_as_percent_of_their_mean_size": 5.0}, "rev-vdW-DF2 against r²SCAN+rVV10": {"on_each_member's_sign": {"agree": 2, "disagree": 0}, "on_each_pair's_order": {"agree": 1, "disagree": 0}, "mean_difference": -0.135, "mean_absolute_difference_as_percent_of_the_mean_size": 9.1, "mean_absolute_difference_in_changes_between_members_as_percent_of_their_mean_size": 15.0}, "RPBE against r²SCAN+rVV10": {"on_each_member's_sign": {"agree": 2, "disagree": 0}, "on_each_pair's_order": {"agree": 1, "disagree": 0}, "mean_difference": -0.615, "mean_absolute_difference_as_percent_of_the_mean_size": 41.3, "mean_absolute_difference_in_changes_between_members_as_percent_of_their_mean_size": 5.0}}}]}